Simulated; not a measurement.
{"property": "formation energy and charge levels of a defect in a 2D semiconductor or insulator", "host": "monolayer TiS₃ (ZrSe₃ type)", "formula": "TiS3", "defect": "Mo on a site of Ti", "symbol": "Mo_Ti", "series": ["Atoms on a site of Ti, in monolayer TiS₃, with what is put in changing", "Monolayers with Mo on the site of a cation, with the host changing"], "method": "Plane-wave PAW DFT in our DFT code, on a free-standing monolayer that repeats only in its plane, with no symmetry and no vibrations. r²SCAN+rVV10 made 97 rough relaxations in a cell of 64 sites at one k-point, from different sites, remade bonds, random moves and net spins, and from the lowest neutral shapes among 120 relaxations in a learned potential. The search had no starts from the learned potential PET-MAD. In 3,051 other cases its starts gave a neutral form over 0.1 eV (4% of a typical gap) below the other first starts' in 1.0%, and such a form of another defect in 2.4%. That test covered only neutral states. r²SCAN+rVV10 relaxed the lowest few at each charge in the main cell of 192 sites at Γ, and HSE06, which has no dispersion here, relaxed the lowest few of those, and each charge's shape at the next. r²SCAN+rVV10 also tried HSE06's lowest. rev-vdW-DF2 relaxed only r²SCAN+rVV10's lowest, or failing that HSE06's. Each of these three functionals has its own lattice, which is held. Forces were brought under 0.025 eV/Å. The charges from −2 to +2 were tried. The screened hybrid is a single point on HSE06's structure. It is r²SCAN with a share of exact exchange that follows the sheet's calculated screening, from 8% at short range to 100% at long range. Spin–orbit coupling is only in the values that name it, which are single points with any moment along the normal. Each listed charge's lowest state in the main cell was tested by our DFT code's search for lower electronic states. A charged cell is corrected to a lone defect by our own form of the dielectric-slab correction (after Komsa and others, Phys. Rev. X 4, 031044), with r²SCAN+rVV10's static polarisabilities and the far atoms' potentials.", "lab_check_and_known_error": "This kind missed its lab check for levels, sites and ionisation energies, and passed it for the type of doping. The levels were measured by tunnelling in Mo and W dichalcogenides on substrates, while these sheets are free, and are themselves uncertain by 0.1 to 0.35 eV. With spin–orbit shifts added, HSE06's one-electron levels missed 21 measured depths by 0.30 eV on average (14% of the gap, against a mark of 10%), mostly by being shallower, and ordered 87% of clearly different pairs rightly. Its charge transition levels missed 12 by 0.29 eV (15%), the screened hybrid's by 0.27 (14%), and both ordered only 55% rightly. HSE06 had the measured type of doping in 24 of 26 cases, and the site, shape or spin in 10 of 14, some of them measured on thicker crystals, and two hosts' ionisation energies missed by 3% on average. Before doubtful measurements were set aside those were 25 of 29, 10 of 15 and, for three hosts, 6%. No formation energy was checked against a measurement. In r²SCAN+rVV10, and mostly in Mo and W dichalcogenides, a cell about twice as large moved formation energies and levels by 0.02 eV on average (under 1% of the mean energy or gap), though a shallow carrier's can move by 0.2. In that functional VASP repeated 49 formation energies to 0.02 eV on average (0.7% of their mean size), and 99 levels to under 0.01 eV (0.3% of the gap). In 59 cases from across this kind, a search with three times the starts found an HSE06 state that was over 0.1 eV lower (4% of a typical gap) at 10 of 195 charges, by up to 0.85 eV, though at none in a Mo or W dichalcogenide.", "definitions": "A defect counts as named while its guests stay near their sites and no other atom leaves its own by most of a bond. Other defects of the same atoms, such as swaps, weren't searched in full. Charge transition levels are thermodynamic, between the lowest shapes and spins found at each charge, and include the weakly screened energy of charging a sheet in vacuum. Of the band gaps, only the screened hybrid's and G₀W₀'s have that energy too, so a level just beyond another method's edge (a negative depth) can be inside a free sheet's gap. The screened hybrid's depths can be a few tenths of an eV too large, as its gap is mostly wider than G₀W₀'s and lacks spin–orbit coupling. A substrate or a dielectric would narrow the gap, and make donors and acceptors shallower. A carrier spreads over the cell if its mean weight on the outer half of the atoms is over 60% of that on all. A charge that is only such a carrier isn't counted, and a method that doesn't hold a charge has no value for its levels. A defect that is positive at mid-gap acts as a donor, and one that is negative as an acceptor, while a neutral one may still be a deep trap. There two charges are given where a level lies within 0.1 eV, and a neutral defect's spread carrier counts as given up. The screening length is 2π times the in-plane polarisability. One-electron levels are Kohn–Sham eigenvalues above that method's valence band, aligned by the far atoms with no charge correction. They're among the ten bands on either side of the last filled one, less those that spread over the cell. Without spin or spin–orbit coupling each holds two electrons. HSE06's solid reservoirs have r²SCAN+rVV10's cells, which are scaled to its own minimum unless they hold layers, chains or molecules. In a limit that is rich in one of the host's elements, the monolayer sets the other's, and no further compound is considered. A method in which the monolayer is unstable against its elements has no such limits. Heights count from the bent sheet, and nearest atoms are in Å from the defect's middle, with z along the normal. Moments are Hirshfeld's. A small v is a vacancy.", "notes": ["At the charge +2, HSE06 didn't hold a further hole at the defect.", "At the charge -1, r²SCAN+rVV10 didn't hold a further electron at the defect.", "At the charge -2, r²SCAN+rVV10 didn't hold a further electron at the defect."], "host_values": {"lattice_constants_Å": {"HSE06": [3.395, 5.007], "r²SCAN+rVV10": [3.401, 5.007], "rev-vdW-DF2": [3.396, 4.993]}, "bonds_in_HSE06_Å": {"S–S": [2.03], "Ti–S": [2.44, 2.47, 2.66]}, "band_gap_eV": {"HSE06": 1.09, "screened hybrid": 1.51, "r²SCAN+rVV10": 0.52, "rev-vdW-DF2": 0.3, "r²SCAN+rVV10 with spin–orbit coupling": 0.52, "G₀W₀ from r²SCAN, on HSE06's structure": 1.37}, "valence_band_from_the_vacuum_eV": {"HSE06": -5.76, "screened hybrid": -6.03, "r²SCAN+rVV10": -5.59, "rev-vdW-DF2": -5.58, "r²SCAN+rVV10 with spin–orbit coupling": -5.59}, "static_screening_length_in_r²SCAN+rVV10_Å": 69.6, "formation_energy_eV_per_formula_unit": {"HSE06": -4.48, "r²SCAN+rVV10": -4.47, "rev-vdW-DF2": -4.16}}, "formation_energy_when_neutral_eV": {"from bcc Mo and hcp Ti": {"HSE06": 2.56, "r²SCAN+rVV10": 2.49, "rev-vdW-DF2": 2.17}, "on the two limits": "They are lower bounds, since a guest's own compounds with the host's elements may form first, which can raise them by several eV.", "Ti-rich, with Mo from bcc Mo": {"HSE06": 2.56, "r²SCAN+rVV10": 2.49, "rev-vdW-DF2": 2.17}, "S-rich, with Mo from bcc Mo": {"HSE06": -1.92, "r²SCAN+rVV10": -1.98, "rev-vdW-DF2": -1.99}}, "charge_with_the_Fermi_level_at_mid_gap": {"HSE06": "0", "screened hybrid": "+1 or 0", "r²SCAN+rVV10": "0", "rev-vdW-DF2": "0"}, "charges_stable_within_the_gap": {"HSE06": [1, 0], "screened hybrid": [1, 0]}, "charge_transition_levels": [{"transition": "(+1/0)", "from_the_vacuum_eV": {"HSE06": -5.32, "screened hybrid": -5.36, "r²SCAN+rVV10": -5.47, "rev-vdW-DF2": -5.74, "r²SCAN+rVV10 with spin–orbit coupling": -5.47}, "above_the_valence_band_eV": {"HSE06": 0.45, "screened hybrid": 0.66, "r²SCAN+rVV10": 0.12, "rev-vdW-DF2": -0.16, "r²SCAN+rVV10 with spin–orbit coupling": 0.12}, "below_the_conduction_band_eV": {"HSE06": 0.65, "screened hybrid": 0.84, "r²SCAN+rVV10": 0.4, "rev-vdW-DF2": 0.46, "r²SCAN+rVV10 with spin–orbit coupling": 0.4}}], "agreement_of_the_methods": "HSE06, r²SCAN+rVV10 and rev-vdW-DF2 agree on the sign of the formation energy from the elements, and span 0.39 eV, or 15% of the largest. HSE06, screened hybrid, r²SCAN+rVV10 and rev-vdW-DF2 agree on its charge at mid-gap, though a level lies close to there. From the vacuum, the 4 functionals' (+1/0) levels span 0.42 eV, or 38% of HSE06's gap.", "states": [{"charge": 1, "method": "HSE06", "net_spin_μB": 1, "structure": "One Mo lies 0.06 Å inwards from a site of Ti, with 8 S at 2.44 (×2), 2.47 (×4) and 2.57 (×2) Å and 2 Ti at 3.41 Å.", "largest_moments_μB": ["Mo 0.83"], "Bader_charges_e": ["Mo +1.56"], "one_electron_levels_in_the_gap_eV": {"HSE06": ["0.96: down, empty, 55% on Ti, 32% on S, 13% on Mo"], "r²SCAN+rVV10 with spin–orbit coupling": ["0.40: empty"]}, "charge_correction_eV": 0.71, "nearest_atoms": ["Mo 0.00 0.00 1.25", "S 1.67 -1.00 2.77", "S 1.67 1.00 2.77", "S -1.67 1.00 2.77", "S -1.67 -1.00 2.78", "S 1.72 0.00 -0.48", "S -1.72 0.00 -0.48", "S 0.00 2.43 0.41", "S 0.00 -2.43 0.41", "Ti -3.41 0.00 1.29", "Ti 3.41 0.00 1.29"]}, {"charge": 0, "method": "HSE06", "net_spin_μB": 0, "structure": "One Mo lies 0.05 Å inwards from a site of Ti, with 8 S at 2.48 (×6) and 2.58 (×2) Å and 2 Ti at 3.29 Å.", "Bader_charges_e": ["Mo +1.43"], "one_electron_levels_in_the_gap_eV": {"HSE06": ["0.18: filled, 44% on Mo, 36% on S, 21% on Ti"], "r²SCAN+rVV10 with spin–orbit coupling": ["0.20 (×2): filled"]}, "nearest_atoms": ["Mo 0.00 0.00 1.26", "S 1.64 -1.00 2.82", "S 1.64 1.00 2.83", "S -1.64 1.00 2.82", "S -1.64 -1.00 2.83", "S -1.72 0.00 -0.51", "S 1.72 0.00 -0.51", "S 0.00 -2.44 0.40", "S 0.00 2.44 0.40", "Ti -3.29 0.00 1.29", "Ti 3.30 0.00 1.29"], "next_states_found": [{"higher_by_eV": {"HSE06": 0.36}, "net_spin_μB": 2, "structure": "One Mo lies 0.06 Å inwards from a site of Ti, with 8 S at 2.44 (×2), 2.47 (×4) and 2.57 (×2) Å and 2 Ti at 3.42 Å."}]}], "lowest_neutral_shapes_of_the_search": [{"method": "r²SCAN+rVV10, roughly, in the small cell", "above_the_lowest_eV": 0.0, "net_spin_μB": 0, "structure": "One Mo lies on a site of Ti, with 8 S at 2.49 (×4), 2.50 (×2) and 2.59 (×2) Å and 2 Ti at 3.29 Å."}, {"method": "r²SCAN+rVV10, roughly, in the small cell", "above_the_lowest_eV": 1.69, "net_spin_μB": 0, "structure": "One S lies 0.64 Å beyond the sheet's outer plane of atoms, bridging two atoms, with 1 S at 2.08 Å and 1 Ti at 2.39 Å. One Mo lies 0.09 Å inwards and 0.20 Å sideways from a site of Ti, with 7 S at 2.31, 2.42 (×2), 2.46, 2.49, 2.54 and 2.60 Å and 2 Ti at 3.08 and 3.54 Å. A site of S is empty, and around it S–Ti is 2.42 Å, against 2.49 Å in the perfect sheet. Those two sites are 2.49 Å apart. Of the host's atoms, these have drawn apart: S–Ti from 2.49 to 3.04 Å."}, {"method": "r²SCAN+rVV10, roughly, in the small cell", "above_the_lowest_eV": 1.92, "net_spin_μB": 2, "structure": "One S lies 2.04 Å from the sheet's middle plane, in line with a site of S on the sheet's far side along the normal, with 1 S at 2.03 Å and 1 Mo at 2.28 Å. One Mo lies 0.68 Å sideways from a site of Ti, with 6 S at 2.24, 2.28, 2.38, 2.40, 2.52 and 2.67 Å and 2 Ti at 3.05 and 3.65 Å. From it, that site's other neighbours are 2 S at 3.51 and 3.74 Å. A site of S is empty, and around it S–Ti is 2.41 Å, against 2.49 Å in the perfect sheet. Those two sites are 2.48 Å apart."}], "run_times": ["r²SCAN+rVV10 single point in our DFT code (64 atoms): 19 s on 4 vCPUs (AMD EPYC).", "r²SCAN+rVV10 rough relaxations of the search, up to eight in turn, in our DFT code, 21 runs (64 atoms): 65 to 2,395 s each on 4 vCPUs (AMD EPYC 9755).", "relaxations with a learned potential, and not DFT (64 atoms): 10 s on one shared H100.", "r²SCAN+rVV10 single point in our DFT code, 4 runs (192 atoms): 58 to 302 s each on 16 vCPUs (AMD EPYC, AMD EPYC 9755).", "r²SCAN+rVV10 relaxation in our DFT code, 12 runs (192 atoms): 162 to 860 s each on 16 vCPUs (AMD EPYC 9755, Intel Xeon 6975P-C).", "HSE06 single point in our DFT code (192 atoms): 14 s on one H200.", "HSE06 relaxation in our DFT code, 4 runs (192 atoms): 14 to 22 s each on one H100.", "HSE06 search for a lower electronic state in our DFT code, 3 runs (192 atoms): 44 to 141 s each on one H100.", "r²SCAN+rVV10 search for a lower electronic state in our DFT code, 3 runs (192 atoms): 568 to 1,363 s each on 16 vCPUs (AMD EPYC 9755).", "screened hybrid single point in our DFT code (192 atoms): 42 s on one H200.", "screened hybrid single point with a search for a lower electronic state in our DFT code, 2 runs (192 atoms): 68 to 124 s each on one H100.", "rev-vdW-DF2 single point in our DFT code (192 atoms): 39 s on 16 vCPUs (AMD EPYC).", "rev-vdW-DF2 relaxation with a search for a lower electronic state in our DFT code, 2 runs (192 atoms): 225 to 499 s each on 16 vCPUs (AMD EPYC 9755).", "r²SCAN+rVV10 spin–orbit single point in our DFT code (192 atoms): 20 s on one H200.", "r²SCAN+rVV10 spin–orbit single point with a search for a lower electronic state in our DFT code, 2 runs (192 atoms): 27 to 46 s each on one H100."]}